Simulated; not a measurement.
{"formula": "La2PdZn", "space_group": "P2_1/m", "property": "electric field gradients and quadrupole couplings", "method": {"name": "r²SCAN", "program": "our DFT code", "known_error": "In our tests on 74 crystals, 83 quadrupole couplings of various elements lay typically 10% from the measured ones, and within 25% four times in five, though small ones can be far off."}, "notes": ["The gradients are for atoms at rest. Vzz is the tensor's principal value of largest size. A coupling is the size of eQVzz/h, for the isotope's tabulated quadrupole moment Q (Stone, IAEA, INDC(NDS)-0833, 2021). A site's number counts its element's sites in the structure's order.", "The gradient at Pd is what is left of large parts that cancel. In our repeats of gradients over 0.3 × 10²¹ V/m² that passed our other checks, our DFT code's and VASP's sizes differed by over a quarter at 3 of 36 sites of Pd and 12 of 55 of Pt."], "caution": "Some of these results are doubtful; see the notes after them.", "structure": {"cell": {"a": 6.096, "b": 4.718, "c": 8.002, "beta": 112.09}, "sites": [["La", "2e", 0.1843, 0.25, 0.4229], ["La", "2e", 0.7152, 0.25, 0.9295], ["Pd", "2e", 0.1726, 0.25, 0.7877], ["Zn", "2e", 0.6272, 0.25, 0.2886]], "relaxed_in": "r²SCAN", "starting_structure": "a calculated one from the Alexandria database"}, "values": {"sites": {"La1": {"Vzz_1e21_V_per_m2": 6.78, "asymmetry": 0.02, "Vzz_axis": "at 13° to its shortest bond (to Pd)", "isotope": "139La", "quadrupole_coupling_size_MHz": 33.8, "highest_NQR_line_MHz": 7.24}, "La2": {"Vzz_1e21_V_per_m2": -5.25, "asymmetry": 0.64, "Vzz_axis": "along b", "isotope": "139La", "quadrupole_coupling_size_MHz": 26.2, "highest_NQR_line_MHz": 5.37}, "Pd": {"Vzz_1e21_V_per_m2": 9.38, "asymmetry": 0.9, "isotope": "105Pd", "quadrupole_coupling_size_MHz": 150, "highest_NQR_line_MHz": 40.2}, "Zn": {"Vzz_1e21_V_per_m2": 4.24, "asymmetry": 0.28, "isotope": "67Zn", "quadrupole_coupling_size_MHz": 12.5, "highest_NQR_line_MHz": 3.69}}}, "ground_state": {"method": "r²SCAN", "program": "our DFT code", "energy_above_hull_meV_per_atom": 29, "magnetic_order": "none"}, "notes_on_the_results": {"notes": ["At Pd and Zn, a coarser mesh of k-points may change the gradient by up to a quarter, or by 0.04 × 10²¹ V/m² where it is small.", "Where the asymmetry is near 1, Vzz's sign and axis say little.", "The remaining notes are on the crystal's structure and ground state.", "Learned potentials relaxed some other structures of this formula and put them higher, and DFT didn't calculate them, so one may still be lower."]}, "run_times": {"this_property": ["Our DFT code, r²SCAN single point with electric field gradients, 2 runs (8 atoms): 22 s (864 k-points) and 52 s (1,960 k-points) on 16 vCPUs (AMD EPYC)."]}}